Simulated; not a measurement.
{"formula": "CsHoGeSe3", "space_group": "P2_1/m", "property": "relaxed structure and formation energy", "method": {"name": "r²SCAN+rVV10", "program": "our DFT code"}, "notes": ["A learned potential took the relaxation's first steps, and DFT finished it. No distortion of lower symmetry was looked for, except any that an order of spins or orbitals brings, so the crystal may be unstable against one.", "The hull is built from a list of measured and predicted phases of these elements, in the same method. Most of those were relaxed by a learned potential and then loosely by DFT, which in a few left the potential's cell as it was.", "A label such as Se1 counts that element's sites, in the structure's order.", "Our list of phases has no other structure of this formula, so none was compared.", "Ho is calculated as trivalent, with its 4f electrons held in the core, so their moment and levels are left out. Its PAW file is pslibrary's, regenerated with an added f projector that was set by agreement with VASP.", "Holding 4f in the core leaves false steps in formation energy from one lanthanide to the next. The energy above the hull mostly cancels these steps. A frozen 4f shell overstates the lanthanides' contraction. In our r²SCAN tests against measured cells, insulators' volumes were typically 2% too large with Pr or Nd and 1 to 2% too small with Dy to Tm, against 0.5% too large with Y, La or Lu.", "The gap in r²SCAN+rVV10 is typically 20 to 30% too narrow, by our tests."], "values": {"formation_energy_eV_per_atom": -1.449, "energy_above_hull_meV_per_atom": 19, "band_gap_eV": 1.2, "gap_is_direct": false, "least_direct_gap_eV": 1.27, "density_g_per_cm3": 5.28, "volume_Å3_per_atom": 31.85, "magnetic_order_without_4f_moments": "none", "dimensions_of_bonding": 3, "is_polar": false, "nearest_neighbours_Å": {"Ge–Se": 2.44, "Ho–Se": 2.8, "Cs–Se": 3.58}, "neighbours": {"Cs": "7 Se at 3.58 to 3.80 Å and 1 Ge at 3.67 Å", "Ho": "6 Se at 2.80 to 2.87 Å [HoSe₆ octahedron, angles 85 to 93°]", "Ge": "3 Se (1 at 2.44 and 2 at 2.64 Å) [GeSe₃ trigonal pyramid]", "Se1": "1 Ge at 2.44 Å, 2 Ho at 2.86 Å and 2 Cs at 3.65 Å", "Se2": "3 Ho (1 at 2.80 and 2 at 2.81 Å) and 2 Cs at 3.58 Å", "Se3": "2 Ge at 2.64 Å, 1 Ho at 2.87 Å and 3 Cs (1 at 3.72 and 2 at 3.80 Å)"}, "shortest_distances_of_other_pairs_Å": {"Ge–Ge": 2.94, "Ho–Ge": 3.73, "Ho–Ho": 3.97}, "lowest_mixture_of_other_formulas": [{"formula": "CsHo3Se5", "space_group": "Pnma", "share_of_atoms": 0.5, "formation_energy_eV_per_atom": -2.151, "structure_is_by_analogy": true}, {"formula": "CsGeSe2", "space_group": "Pnma", "share_of_atoms": 0.444, "formation_energy_eV_per_atom": -0.883, "structure_is_from": "Alexandria"}, {"formula": "Ge", "share_of_atoms": 0.056}], "energy_above_that_mixture_meV_per_atom": 19}, "structure": {"cell": {"a": 9.061, "b": 4.02, "c": 11.381, "beta": 112.77}, "sites": [["Cs", "2e", 0.2307, 0.25, 0.2767], ["Ho", "2e", 0.631, 0.25, 0.1563], ["Ge", "2e", 0.1259, 0.25, 0.5578], ["Se", "2e", 0.1251, 0.25, 0.7722], ["Se", "2e", 0.603, 0.25, 0.9023], ["Se", "2e", 0.6759, 0.25, 0.4201]], "relaxed_in": "r²SCAN+rVV10", "before_relaxation": {"source": "a calculated one from the Alexandria database", "space_group": "P2_1/m", "cell": {"a": 9.248, "b": 4.087, "c": 11.55, "beta": 112.29}, "sites": [["Cs", "2e", 0.234, 0.25, 0.2766], ["Ho", "2e", 0.6337, 0.25, 0.1539], ["Ge", "2e", 0.1267, 0.25, 0.5628], ["Se", "2e", 0.1255, 0.25, 0.7772], ["Se", "2e", 0.5953, 0.25, 0.8989], ["Se", "2e", 0.6795, 0.25, 0.4163]]}}, "notes_on_the_results": {"notes": ["Through its 6 Se, Ho shares edges with 4 Ho and 2 Ge. Through its 3 Se, Ge shares edges with 2 Ho, and corners with 2 Ge (Ge–Se–Ge 99°). That count leaves out Cs.", "The formation energy is relative to bcc Cs, hcp Ho (taken without spin, though weak 5d moments would lower that metal by about 20 meV per atom in r²SCAN with 4f frozen), diamond Ge and trigonal Se.", "No moments survive from a start with parallel spins.", "The band gap is indirect, from a point near k = (0.04, 0.1, −0.04) to Γ. At their nearest, the two edges' k-points lie 0.15 Å⁻¹ apart. The least direct gap lies at Γ. Here k is in the reciprocal axes of the conventional cell."], "on_the_method": {"known_error": "On compounds with a large volume per atom in our tests, it missed measured formation enthalpies by 0.06 eV per atom and volumes by 1.7% on average. Its competing phases and elements may have used any of our builds. Put on one zero, their energies agreed within 0.13 meV per atom in nine of ten, but about one magnetic run in fifty ended in another state."}}, "run_times": {"relaxation_and_ground_state": ["The learned potential PET-OMat, first guess at the structure, which DFT may not use (12 atoms): 6 s on 4 vCPUs (Intel Xeon).", "Our DFT code, r²SCAN+rVV10 single point (12 atoms, 24 k-points, spin-polarised): 62 s on 4 vCPUs (Intel Xeon).", "Our DFT code, r²SCAN+rVV10 single point (12 atoms, 120 k-points): 17 s on 16 vCPUs (Intel Xeon).", "Our DFT code, r²SCAN+rVV10 relaxation (12 atoms, 24 k-points, 6 steps): 14 s on 16 vCPUs (Intel Xeon).", "Our DFT code, r²SCAN+rVV10 single point with band energies, 2 runs (12 atoms, 30 k-points): 9 s (bands at 34 k-points) and 19 s (bands at 69 k-points) on 16 vCPUs (Intel Xeon).", "Our DFT code, r²SCAN+rVV10 single point with band energies (12 atoms, 30 k-points, bands at 15 k-points): 29 s on 4 vCPUs (Intel Xeon).", "Together these used 22 vCPU-minutes."]}}